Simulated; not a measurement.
{"formula": "Ca4AsI5", "space_group": "C2/m", "property": "refractive index and optical absorption", "method": {"name": "r²SCAN+rVV10 by independent particles, moved to HSE06's gap, without excitons, local fields, phonons or spin–orbit coupling", "program": "dft", "known_error": "In our tests on 54 crystals with direct gaps over 1.2 eV, it missed the refractive index measured below the gap by 3% on average, while Abbe numbers were about a quarter too high, and absorption near the edge was often only half the measured."}, "notes": ["If p, d or f levels of I form a band edge, spin–orbit coupling mixes them, which can brighten a weak or forbidden transition, though not one that parity forbids, and can shrink the spread between polarisations.", "The onsets share the error of HSE06's gap. In our tests on 150 semiconductors to which it gave 1 to 4 eV, HSE06 missed the measured gap by 0.3 eV on average, and was up to about 1 eV too narrow in ionic ones.", "Coordinates of k are in the reciprocal axes of the conventional cell.", "The remaining notes are on the crystal's structure and ground state.", "The gap of a halide in r²SCAN+rVV10 is typically 25 to 35% too narrow, by our tests."], "values": {"refractive_index_at_long_wavelengths": 2.12, "electronic_permittivity": 4.48, "refractive_index_at_589_nm": 2.23, "refractive_index_at_589_nm_by_polarisation": {"nearly perpendicular to the ab plane": 2.21, "at 5° from a": 2.23, "along b": 2.25}, "birefringence_at_long_wavelengths": 0.016, "birefringence_at_589_nm": 0.035, "abbe_number": 11, "onset_of_direct_absorption_at_1_per_μm_eV": 2.79, "onset_above_band_gap_eV": 0.07, "onset_of_direct_absorption_at_10_per_μm_eV": 3.53, "direct_absorption_at_589_nm_per_μm": 0, "efficiency_of_an_ideal_solar_cell_0.5_μm_thick_by_direct_absorption_percent": 6.7}, "structure": {"cell": {"a": 19.235, "b": 4.385, "c": 8.723, "beta": 103.72}, "sites": [["Ca", "4i", 0.1551, 0, 0.0865], ["Ca", "4i", 0.4978, 0, 0.7738], ["As", "2a", 0, 0, 0], ["I", "2c", 0, 0, 0.5], ["I", "4i", 0.3302, 0, 0.1672], ["I", "4i", 0.3307, 0, 0.6575]], "relaxed_in": "r²SCAN+rVV10", "starting_structure": "a calculated one from the Alexandria database"}, "ground_state": {"method": "r²SCAN+rVV10", "program": "dft", "energy_above_hull_meV_per_atom": 8, "magnetic_order": "none"}, "notes_on_the_results": {"notes": ["Every transition is moved up by 0.47 eV, which makes the least direct gap 2.77 eV, as in HSE06. The band gap in HSE06 is 2.72 eV, and without phonons nothing is absorbed between the two.", "The transition across r²SCAN+rVV10's least direct gap, at the zone-boundary point k = (1, 0, 0), is weak: its Kane energy 2|p|²/m is 0.77 eV, as a mean over polarisations. The first transition at that point whose mean Kane energy is 1 eV or more lies 1.83 eV higher.", "Some polarisation reaches 1 per μm at 2.77 eV, and at 3.15 eV all of them do, a spread of 0.38 eV. The first polarisation lies along b and the last perpendicular to the bc plane, 90° apart.", "Up to 10 eV, the mean ε₂, smoothed by 0.1 eV, has peaks of 3.0 at 4.1 eV and 7.9 at 7.1 eV.", "Sunlight (AM1.5G) offers 3.8 mA/cm² above the band gap of 2.72 eV, of which a film 500 nm thick on a mirror, with no reflection at its front, absorbs 3.0. With only the radiative loss of a perfect absorber with that gap, a film's efficiency would be 6.7%."]}, "run_times": {"this_property": ["HSE06 single point with band energies (10 atoms, 36 k-points, bands at 5 k-points): 14 s on 16 vCPUs (AMD EPYC).", "r²SCAN+rVV10 single point with independent-particle optics (10 atoms, 60 k-points, 30-point k-mesh for the optics, 151 bands, k·p interpolation between the k-points): 1.9 min on 4 vCPUs (Intel Xeon).", "r²SCAN+rVV10 single point with independent-particle optics (10 atoms, 60 k-points, 1 k-point for the optics, 41 empty bands): 73 s on 4 vCPUs (Intel Xeon).", "Together these used 16 vCPU-minutes."]}}